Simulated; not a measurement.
{"formula": "Sr2SnTe3", "space_group": "Immm", "property": "Mössbauer parameters", "of": {"nucleus": "119Sn"}, "method": {"name": "r²SCAN+rVV10", "program": "dft", "known_error": "In our tests its isomer shifts missed 27 measured ones by 0.12 mm/s on average, and its splittings were typically a quarter off, and too large for tin(II)."}, "notes": ["The parameters are for atoms at rest. Velocities are for the γ ray of 23.87 keV. The splitting has the sign of eQVzz, for the excited level's tabulated quadrupole moment Q of −132 mb (Stone, IAEA, INDC(NDS)-0833, 2021).", "The isomer shift is against CaSnO₃ or SnO₂, from the density at the nucleus by a straight line that is fitted to the measured shifts of 27 sites. How well it ranks similar crystals hasn't been tested.", "Spin–orbit coupling is left out, which can move the gradients at and beside Sn and Te. In our tests it moved some heavy elements' by next to nothing, and Bi's in Bi₂Se₃ by over half.", "The remaining notes are on the crystal's structure and ground state.", "The gap in r²SCAN+rVV10 is typically 20 to 30% too narrow, by our tests."], "structure": {"cell": {"a": 4.647, "b": 6.563, "c": 13.991}, "sites": [["Sr", "4i", 0, 0, 0.333], ["Sn", "2a", 0, 0, 0], ["Te", "2d", 0.5, 0, 0.5], ["Te", "4j", 0.5, 0, 0.1608]], "relaxed_in": "r²SCAN+rVV10", "starting_structure": "a calculated one from the Alexandria database"}, "values": {"sites": {"Sn": {"isomer_shift_mm_per_s": 3.78, "quadrupole_splitting_mm_per_s": -0.09, "Vzz_1e21_V_per_m2": 1.03, "asymmetry": 0.6, "Vzz_axis": "along c"}}}, "ground_state": {"method": "r²SCAN+rVV10", "program": "dft", "energy_above_hull_meV_per_atom": 38, "magnetic_order": "none"}, "notes_on_the_results": {"notes": ["By Löwdin's projections, Sn's valence shell holds 1.92 s and 1.76 p electrons, of which the p orbital along the axis of Vzz holds 0.58 electrons, and the two across it 0.59 each on average. These counts move charge from anions to cations, so they compare only between sites with like neighbours, and to about 0.03 electron. In our tests an imbalance of under 0.2 electron followed the gradient poorly. In a few test crystals an s electron was worth about +3.6 mm/s of shift, and a p electron −0.4."]}, "run_times": {"this_property": ["r²SCAN+rVV10 single point with electric field gradients (6 atoms, 200 k-points): 16 s on 4 vCPUs (AMD EPYC).", "r²SCAN+rVV10 single point (6 atoms, 200 k-points): 21 s on 4 vCPUs (AMD EPYC).", "Together these used 2.5 vCPU-minutes."]}}